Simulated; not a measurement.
{"formula": "La2NiGeO6", "space_group": "C2/m", "property": "Bader charges", "method": {"name": "r²SCAN+U (U = 2.4 eV on Ni), with Bader's analysis of the density", "program": "our DFT code", "known_error": "In our tests on over 100 crystals, our DFT code's and VASP's mean charges of an element differed by 0.01 e in the median, and by about 0.3 e at most, in perchlorates, where our DFT code's match a calculation with all the electrons."}, "notes": ["A Bader charge is not an oxidation state: in a salt it's usually smaller, and in an alloy it also counts how the atoms share the space.", "Our own script averages the atoms' charges, and gives any maximum of the density on a bond between two like atoms of a non-metal or metalloid to those atoms.", "The remaining notes are on the crystal's structure and ground state.", "In our tests on oxides of divalent Mn or Ni, the gap in r²SCAN with a U was mostly too narrow, by up to 1.8 eV.", "r²SCAN+U can choose the wrong magnetic order, or give one to a crystal that really has none."], "values": {"mean_charges_e": {"La": 2.16, "Ni": 1.34, "Ge": 2.52, "O": -1.36}, "mean_basin_volumes_Å3": {"La": 17.3, "Ni": 8.3, "Ge": 5.9, "O": 11.5}}, "structure": {"cell": {"a": 9.505, "b": 5.469, "c": 5.549, "beta": 125.39}, "sites": [["La", "4i", 0.2498, 0, 0.7443], ["Ni", "2a", 0, 0, 0], ["Ge", "2d", 0, 0.5, 0.5], ["O", "4i", 0.2611, 0, 0.1871], ["O", "8j", 0.0405, 0.2583, 0.3028]], "relaxed_in": "r²SCAN+U (U = 2.4 eV on Ni)", "starting_structure": "a calculated one from the Alexandria database"}, "ground_state": {"method": "r²SCAN+U", "program": "our DFT code", "energy_above_hull_meV_per_atom": 0, "magnetic_order": "antiferromagnetic"}, "run_times": {"this_property": ["Our DFT code, r²SCAN+U single point with Bader charges (20 atoms, 192 k-points, spin-polarised): 1.8 min on 16 vCPUs (AMD EPYC)."]}}